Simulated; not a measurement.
{"formula": "SnSe2", "space_group": "P-3m1", "property": "large polarons", "method": {"name": "r²SCAN+rVV10, by Fröhlich's model and Feynman's solution of it, from the band masses, the Born charges and the vibrations at Γ, with the response to a field in r²SCAN", "program": "dft", "known_error": "In our tests on six simple semiconductors and halides, the electrons' coupling lay within 20% of the value that follows from measurements in five (listed by Devreese, arXiv:cond-mat/0004497) and was half of it in CuCl (whose measured phonon we took from memory), and holes, edges of d or f bands and compounds of Pb, Bi or Po weren't tested."}, "notes": ["Spin–orbit coupling is left out. Where an edge is made of the levels of Sn or Se, other than s levels, it can change that carrier's mass severalfold, and the other values change with the mass.", "Masses are in electron masses, at the polar phonons' energy from each band edge, and α is the Fröhlich coupling. The model leaves out short-range forces, which can trap a carrier whatever its α.", "Here k is in the reciprocal vectors of the cell that is given."], "caution": "Some of these results are doubtful; see the notes after them.", "structure": {"cell": {"a": 3.825, "c": 6.233}, "sites": [["Sn", "1a", 0, 0, 0], ["Se", "2d", "1/3", "2/3", 0.2529]], "relaxed_in": "r²SCAN+rVV10", "starting_structure": "a measured one from the Crystallography Open Database"}, "values": {"electron_frohlich_coupling": 0.621, "electron_polaron_binding_meV": 16, "electron_polaron_mass_m_e": 0.37, "hole_frohlich_coupling": null, "hole_polaron_binding_meV": null, "hole_polaron_mass_m_e": null, "mean_longitudinal_polar_phonon_meV": 25}, "ground_state": {"method": "r²SCAN+rVV10", "program": "dft", "energy_above_hull_meV_per_atom": 0, "magnetic_order": "none"}, "notes_on_the_results": {"notes": ["ε∞ is 9.21 and ε₀ is 16.6, and 1/ε∞ − 1/ε₀, as a mean over directions, is 0.0448. The longitudinal polar modes that screen most lie between 22 and 26 meV.", "Electrons, at a point near k = (0, 0.47, 0.35): the conductivity mass is 0.33, and α uses ⟨√m⟩² = 0.36. Summed over the polar modes, α is 0.62, and with a mean phonon of 25 meV the length √(ħ/2mω) is 20.5 Å. The polaron is bound by 15.7 meV, and its mass is 0.37. With the band's anisotropy, the coupling adds to the polaron's mass, to first order, as α = 0.70 would in a round band. By direction and band, the masses run from about 0.20 to 0.62 or more, so one mass stands for them only roughly.", "Holes, at a point near k = (0.08, 0.08, 0): the conductivity mass is 0.93, and α uses ⟨√m⟩² = 1.1. Summed over the polar modes, α is 1.13, and with a mean phonon of 25 meV the length √(ħ/2mω) is 11.7 Å. The polaron is bound by 29.2 meV, and its mass is 1.2. With the band's anisotropy, the coupling adds to the polaron's mass, to first order, as α = 1.35 would in a round band. By direction and band, the masses run from about 0.44 to 3.5 or more, so one mass stands for them only roughly. The conductivity mass and the polaron's mass are unsure, since they depend on how the band is interpolated and averaged between the calculated directions. None of these numbers for the holes counts as a value, since in r²SCAN+rVV10 another valley at a point near k = (0.15, 0, 0.15), or a flat stretch of the band, lies within 0.05 eV of their edge, and the model leaves that out.", "Each band within 0.12 eV of an edge is calculated out to 0.4 Å⁻¹ from it, and interpolated smoothly between the calculated directions. The conductivity mass is from the carriers' mean squared speed in those bands, by Boltzmann's weights. Their kT is set to two fifths of the phonons' energy, so that a parabolic band's current would be carried at that energy.", "For the coupling and the range of masses, a band is taken as a parabola in each direction, which understates α and the polaron's mass where it flattens further out. Where it doesn't reach the phonons' energy, the parabola is fitted where it comes nearest to that, and is rough. In the coupling, a split-off band counts by its Boltzmann factor at 300 K, or is left out if it's over 0.04 eV away and flat in some direction. A polaron's mass is the conductivity mass times the factor that Feynman's whole solution gives for the ellipsoid that best fits its band.", "With so narrow a calculated gap, ε∞ and a light band's mass can be far off, and the polarons' values with them.", "The remaining notes are on the crystal's structure and ground state.", "At its size, the gap in r²SCAN+rVV10 is typically 20 to 40% too narrow, by our tests, and can be under half the real one."]}, "run_times": {"this_property": ["r²SCAN+rVV10 finite-difference Γ-point phonons with their ground state (3 atoms, 320 k-points): 13 s on 16 vCPUs (AMD EPYC).", "r²SCAN DFPT permittivity and Born charges with their ground state (3 atoms, 320 k-points, 1,568-point k-mesh for the field's response in a reduced basis): 5.7 min on 4 vCPUs (Intel Xeon).", "r²SCAN+rVV10 single point with band energies, 6 runs (3 atoms, 320 k-points): from 5 s (bands at 197 k-points) to 10 s (bands at 54 k-points) on 4 vCPUs, summing to 44 s.", "Together these used 29 vCPU-minutes."]}}